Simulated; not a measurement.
{"formula": "SrGeN", "space_group": "P4/nmm", "property": "Bader charges", "method": {"name": "r²SCAN, with Bader's analysis of the density", "program": "our DFT code", "known_error": "In our tests on over 100 crystals, our DFT code's and VASP's mean charges of an element differed by 0.01 e in the median, and by about 0.3 e at most, in perchlorates, where our DFT code's match a calculation with all the electrons."}, "notes": ["A Bader charge is not an oxidation state: in a salt it's usually smaller, and in an alloy it also counts how the atoms share the space.", "Our own script averages the atoms' charges, and gives any maximum of the density on a bond between two like atoms of a non-metal or metalloid to those atoms.", "Electrons between the atoms, as in an electride, count as an atom's unless the density has a maximum there."], "structure": {"origin_choice": 2, "cell": {"a": 3.874, "c": 7.436}, "sites": [["Sr", "2c", 0.25, 0.25, 0.1643], ["Ge", "2c", 0.25, 0.25, 0.5737], ["N", "2c", 0.25, 0.25, 0.8185]], "relaxed_in": "r²SCAN", "starting_structure": "a calculated one, made by putting other elements into a structure from the Materials Project or the Crystallography Open Database and relaxing it with the learned potential PET-OMat"}, "values": {"mean_charges_e": {"Sr": 1.46, "Ge": 0.28, "N": -1.74}, "mean_basin_volumes_Å3": {"Sr": 17.4, "Ge": 19.9, "N": 18.4}}, "ground_state": {"method": "r²SCAN", "program": "our DFT code", "energy_above_hull_meV_per_atom": 56, "magnetic_order": "none"}, "run_times": {"this_property": ["Our DFT code, r²SCAN single point with Bader charges (6 atoms, 810 k-points): 12 s on 4 vCPUs (Intel Xeon)."]}}